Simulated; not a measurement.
{"formula": "C8H9N3O2S2", "space_group": "P-1", "property": "band gap under pressure", "method": {"name": "r²SCAN+rVV10, from cells of slightly less and more volume with the shape and atoms relaxed, at 0 K", "program": "dft", "known_error": "In our tests of r²SCAN on nine mostly stiff crystals without moments, the gap's dE/d ln V was on average 1.0 eV from the measured one and its dE/dP 7 meV per GPa, though a soft crystal's error per GPa can be many times that."}, "notes": ["Its molecules, chains or layers are only weakly bound to one another, so the modulus, and any slope per GPa, is rough.", "The remaining notes are on the crystal's structure and ground state.", "In a crystal of molecules, the gap in r²SCAN+rVV10 was typically 35 to 45% narrower than by G₀W₀ in our tests."], "caution": "Some of these results are doubtful; see the notes after them.", "values": {"gap_slope_with_pressure_meV_per_GPa": -12.8, "gap_slope_with_log_volume_eV": 0.18, "least_direct_gap_slope_with_log_volume_eV": 0.14, "hydrostatic_bulk_modulus_GPa": 14.2}, "structure": {"cell": {"a": 7.182, "b": 8.066, "c": 8.385, "alpha": 82.89, "beta": 81.84, "gamma": 82.94}, "sites": [["C", "2i", 0.138, 0.2514, 0.0644], ["C", "2i", 0.2017, 0.4143, 0.3239], ["C", "2i", 0.2693, 0.7028, 0.4492], ["C", "2i", 0.2685, 0.5401, 0.5369], ["C", "2i", 0.2936, 0.8394, 0.5237], ["C", "2i", 0.3035, 0.53, 0.7004], ["C", "2i", 0.3304, 0.669, 0.7672], ["C", "2i", 0.3419, 0.9708, 0.7603], ["H", "2i", 0.0445, 0.3647, 0.0363], ["H", "2i", 0.0761, 0.1429, 0.0382], ["H", "2i", 0.243, 0.9706, 0.8712], ["H", "2i", 0.2867, 0.9657, 0.4619], ["H", "2i", 0.2772, 0.2575, -0.0057], ["H", "2i", 0.3096, 0.4087, 0.7714], ["H", "2i", 0.3084, 0.0845, 0.6807], ["H", "2i", 0.3569, 0.6662, 0.8917], ["H", "2i", 0.4855, 0.9635, 0.7903], ["O", "2i", 0.067, 0.8474, 0.2248], ["O", "2i", 0.4031, 0.771, 0.1438], ["N", "2i", 0.1907, 0.5449, 0.2129], ["N", "2i", 0.2385, 0.4006, 0.4776], ["N", "2i", 0.3222, 0.8235, 0.6799], ["S", "2i", 0.1581, 0.2181, 0.2768], ["S", "2i", 0.231, 0.7275, 0.2452]], "relaxed_in": "r²SCAN+rVV10", "starting_structure": "a measured one from the Crystallography Open Database"}, "ground_state": {"method": "r²SCAN+rVV10", "program": "dft", "energy_above_hull_meV_per_atom": 252, "band_gap_eV": 2.82, "magnetic_order": "none"}, "notes_on_the_results": {"notes": ["With 2% less and more volume (steps of 0.02 in ln V), and the shape and atoms relaxed, the pressure changes by +0.31 and −0.26 GPa, which is a bulk modulus of 14.2 GPa. Each 1% of volume changes a by 0.40%, b by 0.33% and c by 0.22%, and the angles too.", "The r²SCAN+rVV10 gap changes by −4 meV when squeezed and by +3 meV when stretched, so dE/d ln V is 0.18 eV and dE/dP is −12.8 meV per GPa.", "The least direct gap changes by −2 meV when squeezed and by +3 meV when stretched, so its dE/d ln V is 0.14 eV and its dE/dP is −9.7 meV per GPa.", "A slope of under 1 eV in the volume is within the method's error, so even its sign is unsure.", "The remaining notes are on the crystal's structure and ground state.", "Its volume ends 6% smaller than in the measured structure from which it began. The calculation leaves out thermal and zero-point expansion."]}, "run_times": {"this_property": ["r²SCAN+rVV10 relaxation in a fixed cell, 11 runs (48 atoms, 96 k-points): from 32 s (2 steps) to 2.3 min (11 steps) on 16 vCPUs, summing to 15 min.", "r²SCAN+rVV10 single point with band energies, 3 runs (48 atoms, 24 k-points): from 17 s (bands at 50 k-points) to 35 s (bands at 46 k-points) on 16 vCPUs, summing to 73 s.", "Together these used 4.3 vCPU-hours."]}}